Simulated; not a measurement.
{"formula": "MgCl2·6H2O", "space_group": "C2/m", "property": "spin–orbit splittings at the band edges", "method": {"name": "r²SCAN with spin–orbit coupling", "program": "dft", "known_error": "In our tests on 11 semiconductors with no atom heavier than tellurium, r²SCAN's split-off energies were typically 5% under the measured ones (in Carrier and Wei, arXiv:cond-mat/0403409), while its gaps are usually too narrow, and its spin splittings have had only one test against measurement (Sakano et al., arXiv:1205.3005)."}, "notes": ["The bands, and so the gap, were made self-consistent with spin–orbit coupling, with no atom moved.", "The crystal has an inversion, which with time reversal keeps every level twofold, so no band's spins are split.", "Coordinates of k are in the reciprocal axes of the conventional cell.", "The remaining notes are on the crystal's structure and ground state.", "In a crystal of molecules, the gap in r²SCAN+rVV10 was typically 35 to 45% narrower than by G₀W₀ in our tests."], "values": {"r²SCAN_gap_without_the_coupling_eV": 5.62, "r²SCAN_gap_with_the_coupling_eV": 5.62, "valence_top_at": "zone-boundary point k = (0, 0, 0.5)", "conduction_bottom_at": "Γ", "valence_spin_splitting_meV": 0, "valence_spin_splitting_coefficient_α_eV_Å": 0, "conduction_spin_splitting_meV": 0, "conduction_spin_splitting_coefficient_α_eV_Å": 0}, "structure": {"cell": {"a": 9.791, "b": 6.789, "c": 6.079, "beta": 93.02}, "sites": [["Mg", "2a", 0, 0, 0], ["O", "4i", 0.201, 0, 0.1098], ["O", "8j", 0.0455, 0.2178, 0.78], ["H", "4i", 0.2395, 0, 0.2609], ["H", "4i", 0.2761, 0, 0.0128], ["H", "8j", 0.0232, 0.307, 0.2862], ["H", "8j", 0.1192, 0.2053, 0.6804], ["Cl", "4i", 0.3121, 0, 0.6065]], "relaxed_in": "r²SCAN+rVV10", "starting_structure": "a measured one from the Crystallography Open Database"}, "ground_state": {"method": "r²SCAN+rVV10", "program": "dft", "energy_above_hull_meV_per_atom": 1, "magnetic_order": "none"}, "notes_on_the_results": {"notes": ["Without the coupling, neither edge is a threefold level that lies clear of the other bands, so no split-off energy is given."]}, "run_times": {"this_property": ["r²SCAN single point (21 atoms, 48 k-points): 9 s on 4 vCPUs (AMD EPYC).", "r²SCAN single point (21 atoms, 192 k-points): 6 s on 16 vCPUs (AMD EPYC).", "r²SCAN single point with band energies (21 atoms, 48 k-points, bands at 99 k-points): 5 s on 16 vCPUs (AMD EPYC).", "r²SCAN single point with band energies (21 atoms, 48 k-points, bands at 20 k-points): 9 s on 4 vCPUs (AMD EPYC).", "r²SCAN+SOC single point with band energies (21 atoms, 48 k-points, with a search for the band edges over many further k-points): 10 s on 16 vCPUs (AMD EPYC).", "Together these used 6.8 vCPU-minutes."]}}